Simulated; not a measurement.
{"formula": "Nb2Fe3Ir", "space_group": "P6_3/mmc", "property": "Mössbauer parameters", "of": {"nucleus": "193Ir"}, "method": {"name": "r²SCAN", "program": "dft", "known_error": "These runs use the DFT code's usual PAW data, as the ground state did."}, "notes": ["The hyperfine field rests on the calculated magnetic order, leaves out its orbital and dipolar parts, which can be as large, and isn't given as a value. It has hardly been tested at this nucleus, and may be several times off.", "Spin–orbit coupling is left out, which can move the gradients at and beside Ir. In our tests it moved some heavy elements' by next to nothing, and Bi's in Bi₂Se₃ by over half.", "The gradients are those of the magnetic state, whose order, uneven filling of the orbitals or slight distortion can give a site a gradient or an asymmetry that the structure's symmetry forbids.", "The remaining notes are on the crystal's structure and ground state.", "r²SCAN puts the magnetic metals Cr, Fe and Co too low in energy beside many of their compounds, so one that has been made can seem unstable, most of all where that element is among its competing phases.", "r²SCAN can give a metal moments that are too large, or that the real one lacks, and can choose the wrong order."], "values": {"sites": {"Ir": {"isomer_shift_mm_per_s": 1.83, "quadrupole_splitting_mm_per_s": 0.39, "Vzz_1e21_V_per_m2": 2.56, "asymmetry": 0, "Vzz_axis": "along c", "contact_hyperfine_field_T": null}}}, "structure": {"cell": {"a": 4.918, "c": 8.184}, "sites": [["Nb", "4f", "1/3", "2/3", 0.0561], ["Fe", "6h", 0.827, 0.654, 0.25], ["Ir", "2a", 0, 0, 0]], "relaxed_in": "r²SCAN", "starting_structure": "a calculated one, made by putting other elements into a structure from the Materials Project or the Crystallography Open Database and relaxing it with the learned potential PET-OMat"}, "ground_state": {"method": "r²SCAN", "program": "dft", "energy_above_hull_meV_per_atom": 54, "magnetic_order": "antiferromagnetic"}, "notes_on_the_results": {"notes": ["The parameters are for atoms at rest. Velocities are for the γ ray of 73 keV. The splitting has the sign of eQVzz, for the ground level's tabulated quadrupole moment Q of +751 mb (Stone, IAEA, INDC(NDS)-0833, 2021).", "At Ir the calculation gives a contact hyperfine field of zero.", "By Löwdin's projections in the DFT code, Ir's d orbitals hold 7.94 electrons, and dxy + dx²−y² − (dxz + dyz)/2 − dz² is −0.01, with z along the axis of Vzz. These counts move charge from anions to cations, so they compare only between sites with like neighbours, and to about 0.03 electron. A positive imbalance makes Vzz more positive, but uneven p orbitals, which aren't counted, often outweigh it.", "The isomer shift is against Ir metal, from the density at the nucleus by a straight line that is fitted to the measured shifts of 7 sites. So few sites make the known error itself unsure, and five of them are complex ions, which we calculated in salts of our own choice."]}, "run_times": {"this_property": ["r²SCAN single point with electric field gradients (12 atoms, 1,352 k-points, spin-polarised): 3.8 min on 4 vCPUs (Intel Xeon).", "r²SCAN single point with electric field gradients on a coarser k-mesh as a check (12 atoms, 600 k-points, spin-polarised): 4.1 min on 4 vCPUs (Intel Xeon).", "r²SCAN single point (12 atoms, 600 k-points, spin-polarised): 45 s on 16 vCPUs (AMD EPYC).", "Together these used 44 vCPU-minutes."]}}